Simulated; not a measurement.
{"material": "amorphous Hf₀.₆Si₀.₄O₂ on GaN", "family": "amorphous insulators on GaN and silicon carbide", "design": {"channel": "GaN", "host": "Hf", "guest": "Si", "share": 0.4, "nitrogen": 0}, "what": "band alignment of amorphous Hf₀.₆Si₀.₄O₂ on GaN(0001)", "method": "The line-up is the mean of 10 stacks in r²SCAN, and the insulator's edges are the median of 6 vibrating cells in dielectric-dependent PBE0. All were quenched with the learned potential PET-MAD. The channel's edges are HSE06's, with spin–orbit coupling. The code is our DFT code, but for the channel's lattice and spin–orbit shift and the permittivity, which are VASP's. The interfaces are abrupt, with no interlayer. A stack has a gap if r²SCAN gives it over 0.3 eV at its one k-point. The others are averaged in, and the barriers are unsound if they are the majority. The optical permittivity is from r²SCAN in VASP.", "check_against_measurements": {"summary": "Barriers for holes were compared with 18 photoemission values from three groups, mostly of simple oxides on GaN. A change of insulator within one group's values was 0.63 eV off, against 1.03 eV for predicting no change, but among the metal oxides alone it was hardly better than predicting no change. Barriers for electrons failed the same check (1.6 eV off, no better than no change), and oxynitrides, the interface's own dipole and the other properties are unchecked.", "properties": {"barrier for holes": {"bar": "missed, with an error in a change of 0.63 eV, where 0.5 was allowed and predicting no change gives 1.03", "least_change_taken_as_resolved": "0.65 eV"}}, "failed": {"barrier for electrons": "an error in a change of 1.63 eV, against a bar of 0.50 and 1.60 for predicting no change"}}, "known_limit": "Against 12 measured cases on GaN and SiC, ten of this method's conduction edges were within about 0.8 eV, as often high as low. MgO's was about 3 eV too low, and that of an oxide of Al and Ti 1.5 eV too high. So a change in the barrier for electrons between insulators was no better than predicting none.", "caveats": ["By our own rule, a cell is partly crystallised if its cations' strongest Bragg peak is over half a perfect crystal's. Glassy ones have 0.15 to 0.4 of it, and some lie between.", "The hybrid's gaps of these glasses can miss those of real films by about 2 eV either way. Silica's is 9.9 eV against a measured 8.9 (Afanas'ev and Stesmans, 2000), and MgO's barriers on GaN are 2.3 eV for holes and 0.1 for electrons, against a measured 1.2 and 2.8 (Supardan and colleagues, 2019)."], "against_photoemission": "This very pair wasn't compared. In the check's HfO₂ on GaN, the barrier for holes is 0.31 eV above the median of 2 series of measurements (whose values span 1.3 eV). This design may miss by another amount.", "percent_of_stacks_with_a_gap": 100.0, "channel_gap_ev": 3.154, "values": {"electron_barrier_ev": 2.906, "hole_barrier_ev": 1.315, "insulator_gap_ev": 7.376, "density_g_cm3": 5.675, "optical_permittivity": 3.046}, "standard_errors_of_sampling": {"electron_barrier_ev": 0.149, "hole_barrier_ev": 0.124, "insulator_gap_ev": 0.101, "density_g_cm3": 0.125, "optical_permittivity": 0.05}, "partly_crystallised_but_counted_with_the_rest": {"stacks": "0 of 10", "cells_of_the_glass": "0 of 6"}, "definitions": "The barrier for holes is the channel's valence edge less the insulator's, and that for electrons is the insulator's conduction edge less the channel's. By our own rule, the glass's valence edge passes over one filled level for every 20 anions, which in oxides usually puts it 0.2 to 0.7 eV under the highest, and with nitrogen can put it further. Its conduction edge passes over up to as many empty levels that are spread over fewer than ten atoms.", "run_times": ["r²SCAN and HSE06 on the channel's crystal in our DFT code (4 atoms): 11 s on 16 vCPUs (Intel Xeon).", "melt, quench and vibrations of the glass with PET-MAD, 6 runs (105 atoms): 1,187 to 1,259 s each on 4 vCPUs (Intel Xeon).", "r²SCAN relaxation of the glass in our DFT code, 6 runs (105 atoms): 178 to 429 s each on 16 vCPUs (AMD EPYC, Intel Xeon).", "levels of the glass in our DFT code, once with HSE06 and twice with dielectric-dependent PBE0, 6 runs (105 atoms): 356 to 573 s each on 16 vCPUs (AMD EPYC, Intel Xeon).", "melt and quench of the insulator on the channel with PET-MAD, 10 runs (288 atoms): 1,500 to 2,247 s each on 16 vCPUs (AMD EPYC).", "r²SCAN relaxation of the stack in our DFT code, 10 runs (378 atoms): 423 to 1,807 s each on 16 vCPUs (AMD EPYC, Intel Xeon)."]}